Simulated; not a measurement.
{"formula": "C14H10O4Sn", "space_group": "P-1", "property": "spin–orbit splittings at the band edges", "method": {"name": "r²SCAN with spin–orbit coupling", "program": "dft", "known_error": "In our tests on 11 semiconductors with no atom heavier than tellurium, r²SCAN's split-off energies were typically 5% under the measured ones (in Carrier and Wei, arXiv:cond-mat/0403409), while its gaps are usually too narrow, and its spin splittings have had only one test against measurement (Sakano et al., arXiv:1205.3005)."}, "notes": ["The bands, and so the gap, were made self-consistent with spin–orbit coupling, with no atom moved.", "The crystal has an inversion, which with time reversal keeps every level twofold, so no band's spins are split.", "Coordinates of k are in the reciprocal axes of the conventional cell.", "The remaining notes are on the crystal's structure and ground state.", "In a crystal of molecules, the gap in r²SCAN+rVV10 was typically 35 to 45% narrower than by G₀W₀ in our tests."], "values": {"r²SCAN_gap_without_the_coupling_eV": 2.36, "r²SCAN_gap_with_the_coupling_eV": 2.36, "valence_top_at": "near k = (0.46, 0.29, 0.5)", "conduction_bottom_at": "zone-boundary point k = (0.5, 0, 0.5)", "valence_spin_splitting_meV": 0, "valence_spin_splitting_coefficient_α_eV_Å": 0, "conduction_spin_splitting_meV": 0, "conduction_spin_splitting_coefficient_α_eV_Å": 0}, "structure": {"cell": {"a": 7.422, "b": 7.412, "c": 11.767, "alpha": 78.84, "beta": 85.41, "gamma": 74.39}, "sites": [["Sn", "2i", 0.0998, 0.0662, 0.2827], ["H", "2i", 0.0603, 0.2973, 0.543], ["H", "2i", 0.0871, 0.5077, 0.1712], ["H", "2i", 0.1314, 0.4783, 0.3661], ["H", "2i", 0.2027, 0.3723, 0.0106], ["H", "2i", 0.2602, 0.117, 0.6882], ["H", "2i", 0.281, 0.6473, 0.6314], ["H", "2i", 0.3513, 0.4974, 0.8424], ["H", "2i", 0.3616, 0.0323, 0.9094], ["H", "2i", 0.4267, 0.7944, 0.8014], ["H", "2i", 0.425, 0.4997, 0.2903], ["C", "2i", 0.1522, 0.5944, 0.1038], ["C", "2i", 0.1517, 0.7698, 0.1317], ["C", "2i", 0.2072, 0.292, 0.5247], ["C", "2i", 0.2201, 0.5143, 0.0064], ["C", "2i", 0.2207, 0.9214, 0.0562], ["C", "2i", 0.2486, 0.3952, 0.419], ["C", "2i", 0.3085, 0.5882, 0.9072], ["C", "2i", 0.313, 0.9073, 0.9475], ["C", "2i", 0.3268, 0.1809, 0.611], ["C", "2i", 0.3482, 0.8011, 0.4735], ["C", "2i", 0.3512, 0.7636, 0.8827], ["C", "2i", 0.4006, 0.6785, 0.5797], ["C", "2i", 0.425, 0.4075, 0.3743], ["C", "2i", 0.4779, 0.8654, 0.3837], ["O", "2i", 0.0839, 0.8052, 0.2323], ["O", "2i", 0.1744, 0.8625, 0.4505], ["O", "2i", 0.1952, 0.0759, 0.0955], ["O", "2i", 0.4013, 0.9747, 0.2913]], "relaxed_in": "r²SCAN+rVV10", "starting_structure": "a measured one from the Crystallography Open Database"}, "ground_state": {"method": "r²SCAN+rVV10", "program": "dft", "energy_above_hull_meV_per_atom": 261, "magnetic_order": "none"}, "notes_on_the_results": {"notes": ["Without the coupling, neither edge is a threefold level that lies clear of the other bands, so no split-off energy is given."]}, "run_times": {"this_property": ["r²SCAN single point, 2 runs (58 atoms): 20 s (75 k-points) and 29 s (18 k-points) on 16 vCPUs.", "r²SCAN single point with band energies, 2 runs (58 atoms, 18 k-points): 12 s (bands at 54 k-points) and 22 s (bands at 38 k-points) on 16 vCPUs.", "r²SCAN+SOC single point with band energies (58 atoms, 18 k-points, with a search for the band edges over many further k-points): 15 s on 16 vCPUs (AMD EPYC).", "Together these used 26 vCPU-minutes."]}}